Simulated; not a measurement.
{"formula": "ThCrB4", "space_group": "Pbam", "property": "magnetic moments under pressure", "method": {"name": "r²SCAN, from cells of slightly less and more volume with the shape and atoms relaxed, at 0 K", "program": "dft", "known_error": "In our tests of r²SCAN on three strongly magnetic metals, the net moment's fall with pressure was within 12% of the measured one in two of them, but three times too small in YFe₂, and in 29 crystals whose d ln m/d ln V was 1 or more, another meta-GGA found no magnetic order in half, and typically differed by a factor of two in the rest."}, "notes": ["The values leave out spin–orbit coupling.", "The remaining notes are on the crystal's structure and ground state.", "r²SCAN can give a metal moments that are too large, or that the real one lacks, and can choose the wrong order."], "values": {"log_moment_slope_with_log_volume": 2.19, "hydrostatic_bulk_modulus_GPa": 213}, "structure": {"cell": {"a": 6.061, "b": 11.749, "c": 3.621}, "sites": [["Th", "4g", 0.1245, 0.1506, 0], ["Cr", "4g", 0.1287, 0.4135, 0], ["B", "4h", 0.0247, 0.6872, 0.5], ["B", "4h", 0.1104, 0.5445, 0.5], ["B", "4h", 0.1425, 0.967, 0.5], ["B", "4h", 0.2217, 0.8174, 0.5]], "relaxed_in": "r²SCAN", "starting_structure": "a measured one from the Crystallography Open Database"}, "ground_state": {"method": "r²SCAN", "program": "dft", "energy_above_hull_meV_per_atom": 0, "magnetic_order": "antiferromagnetic"}, "notes_on_the_results": {"notes": ["With 2% less and more volume (steps of 0.02 in ln V), and the shape and atoms relaxed, in the same magnetic order, the pressure changes by +4.44 and −4.08 GPa, which is a bulk modulus of 213 GPa. Each 1% of volume changes a by 0.33%, b by 0.32% and c by 0.35%.", "The integral of the spin density's size, which is 0.33 μB per atom, changes by −4.11% when squeezed and by +4.63% when stretched, so d ln m/d ln V is 2.19.", "The remaining notes are on the crystal's structure and ground state.", "An estimate puts this formula's other structure higher. It rests on a stored DFT result in the DFT code's r²SCAN."]}, "run_times": {"this_property": ["r²SCAN relaxation in a fixed cell, 6 runs (24 atoms, 324 k-points, spin-polarised): from 47 s (3 steps) to 94 s (4 steps) on 16 vCPUs (AMD EPYC), summing to 6.7 min."]}}